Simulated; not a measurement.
{"formula": "Ni0.75Mn0.25MoO4", "space_group": "P2/c", "property": "random alloy", "of": {"alloy": "Ni1-xMnxMoO4", "x": 0.25}, "method": {"name": "r²SCAN+U (U = 2.4 eV on Ni, 1.7 eV on Mn and 2.7 eV on Mo) on a special quasirandom cell of 96 atoms, at 0 K and without the entropy of mixing; the gap is HSE06's without spin–orbit coupling, from that cell's highest filled level to its lowest empty one", "program": "The DFT code, and icet 4.0 for the arrangement", "known_error": "In our tests on 44 magnetic insulators of 3d metals, HSE06 missed the measured gap, mostly an edge of absorption, by 0.7 eV on average, and was usually too wide."}, "notes": ["The gap is that of one small arrangement, whose outermost levels may lie on a few atoms, so it can differ in a larger cell.", "In our tests two codes' mixing energies differed by up to 1.3 meV per atom, which here would be 0.04 eV in the interaction parameter.", "r²SCAN+U can choose the wrong magnetic order for an end member, or give one to a crystal that really has none.", "The cell holds only 4 Mn atoms, so it is a rough stand-in for a random alloy.", "The distances are means over each shared site's 6 nearest atoms.", "The formation energy is relative to Ni's fitted energy, Mn's fitted energy, Mo's fitted energy and O₂'s fitted energy."], "structure": {"cell": {"a": 4.647, "b": 5.703, "c": 4.892, "beta": 90.44}, "sites": [[{"Ni": 0.75, "Mn": 0.25}, "2e", 0, 0.1663, 0.25], ["Mo", "2f", 0.5, 0.686, 0.25], ["O", "4g", 0.2435, 0.1224, 0.9033], ["O", "4g", 0.2816, 0.3932, 0.4366]], "relaxed_in": "r²SCAN+U", "starting_structure": "one between the relaxed NiMoO4 and MnMoO4, both begun in the structure of NiMoO4, which is a calculated one from the Materials Project"}, "values": {"band_gap_eV": 2.37, "mixing_energy_meV_per_atom": 2.8, "interaction_parameter_eV_per_shared_site": 0.09, "formation_energy_eV_per_atom": -1.822, "net_spin_moment_μB_per_atom": 0.0, "mean_sizes_of_spin_moments_in_atomic_spheres_μB": {"Ni": 1.69, "Mn": 4.04}, "density_g_per_cm3": 5.58, "volume_Å3_per_atom": 10.81, "volume_above_vegards_law_percent": -0.2, "mean_nearest_neighbour_distances_Å": {"Ni–O": 2.07, "Mn–O": 2.13}}, "ground_state": {"method": "r²SCAN+U", "program": "dft", "energy_above_hull_meV_per_atom": 3}, "notes_on_the_results": {"notes": ["The cell's spins were started in the antiferromagnetic order that was found for NiMoO4. No other start was tried, so a lower state may exist, and a real alloy's spins may be disordered. The mixing energy is taken from each end member's own lowest state, which for MnMoO4 is antiferromagnetic.", "The structure is the supercell's average, in NiMoO4's symmetry, and the atoms lie up to 0.08 Å from its sites. A learned potential took the relaxation's first steps, and DFT finished it.", "The MnMoO₄ on the hull lies 17 meV per atom below a measured form, which is in space group C2/m (COD 1527061)."]}, "run_times": {"this_property": ["r²SCAN+U single point, 14 runs: from 7 s (12 atoms, 72 k-points, light settings) to 2.0 min (24 atoms, 150 k-points, spin-polarised) on 4 vCPUs, summing to 5.0 min.", "r²SCAN+U single point, 7 runs (spin-polarised): from 7 s (24 atoms, 45 k-points, light settings) to 14 s (12 atoms, 300 k-points) on 16 vCPUs, summing to 65 s.", "r²SCAN+U relaxation (12 atoms, 72 k-points, spin-polarised, 7 steps): 22 s on 4 vCPUs (Intel Xeon 6975P-C).", "r²SCAN+U single point with band energies, 2 runs (24 atoms, 150 k-points, spin-polarised): 24 s (bands at 91 k-points) and 65 s (bands at 50 k-points) on 16 vCPUs.", "r²SCAN+U single point with band energies (24 atoms, 150 k-points, bands at 30 k-points, spin-polarised): 4 s on one H100 GPU.", "The learned potential PET-OMat, first guess at the structure, which DFT may not use (12 atoms): 9 s on 4 vCPUs (AMD EPYC).", "r²SCAN+U single point, 13 runs (spin-polarised): from 11 s (12 atoms, 72 k-points, light settings) to 20 s (24 atoms, 32 k-points, light settings) on 4 vCPUs (AMD EPYC), summing to 3.2 min.", "r²SCAN+U single point, 8 runs (spin-polarised): from 8 s (24 atoms, 36 k-points, light settings) to 7.8 min (96 atoms, 4×4×4 k-mesh) on 16 vCPUs (AMD EPYC), summing to 9.2 min.", "r²SCAN+U relaxation, 2 runs (spin-polarised): 13 s (12 atoms, 72 k-points, 7 steps) and 2.5 min (96 atoms, 12 k-points, 6 steps) on 16 vCPUs (AMD EPYC).", "r²SCAN+U single point with band energies, 5 runs (spin-polarised): from 23 s (24 atoms, 150 k-points, bands at 20 k-points) to 10 min (96 atoms, 4×4×4 k-mesh, bands at 36 k-points) on 16 vCPUs (AMD EPYC), summing to 21 min.", "The learned potential PET-OMat, relaxations of the shaken end members, with the choice of their supercell (96 atoms): 39 s on 4 vCPUs (Intel Xeon).", "icet and the learned potential PET-OMat, search for a special quasirandom structure, and its relaxation to start DFT from (96 atoms): 32 s on 4 vCPUs (Intel Xeon).", "HSE06 single point with band energies (96 atoms, 8 k-points, bands at 3 k-points, spin-polarised): 7.4 min on 32 vCPUs (AMD EPYC).", "Together these used 14 vCPU-hours and 4 s of an H100.", "Its runs, timed or not, include those on its pure end members."]}}